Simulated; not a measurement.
{"formula": "Fe5Ni6Ga", "space_group": "Immm", "property": "plasma frequency and Fermi velocity", "method": {"name": "r²SCAN", "program": "The DFT code and BoltzTraP2 26.3.1", "known_error": "In our tests on 28 metals, its plasma frequencies missed the measured ones by 13% in the median and were mostly too high, most of all in the magnets Fe and FeSn, at 1.7 and 2.6 times the measured."}, "notes": ["BoltzTraP2 interpolated the bands from 4847 irreducible k-points. The sums over the Fermi surface are at 300 K, without spin–orbit coupling. The plasma frequency is Drude's, unscreened. All electrons are taken to have one mean free path λ, which isn't calculated. Correlations that make electrons heavier are left out.", "These are the figures of the magnetic order that is given, and can change much with that order.", "The remaining notes are on the crystal's structure and ground state.", "r²SCAN puts the magnetic metals Cr, Fe and Co too low in energy beside many of their compounds, so one that has been made can seem unstable, most of all where that element is among its competing phases.", "r²SCAN can give a metal moments that are too large, or that the real one lacks, and can choose the wrong order."], "structure": {"cell": {"a": 3.604, "b": 6.95, "c": 10.857}, "sites": [["Fe", "2a", 0, 0, 0], ["Fe", "4i", 0, 0, 0.3242], ["Fe", "4j", 0.5, 0, 0.1604], ["Ni", "4h", 0, 0.2423, 0.5], ["Ni", "8l", 0, 0.2534, 0.1679], ["Ga", "2d", 0.5, 0, 0.5]], "relaxed_in": "r²SCAN", "starting_structure": "a calculated one from the Alexandria database"}, "values": {"plasma_frequency_eV": 5.52, "rms_fermi_velocity_1e5_m_per_s": 4.82, "resistivity_times_mean_free_path_1e-16_ohm_m2": 10.8, "lowest_plasma_frequency_eV": 5.4, "highest_plasma_frequency_eV": 5.74, "resistivity_times_mean_free_path_along_best_axis_1e-16_ohm_m2": 9.71, "resistivity_times_mean_free_path_along_worst_axis_1e-16_ohm_m2": 12.6, "spin_polarisation_of_current_percent": 71}, "ground_state": {"method": "r²SCAN", "program": "dft", "energy_above_hull_meV_per_atom": 16, "magnetic_order": "ferromagnetic"}, "notes_on_the_results": {"notes": ["The plasma frequency is 5.74 eV along b, 5.42 along c and 5.40 along a, with a root mean square of 5.52.", "The resistivity times λ is 9.71 × 10⁻¹⁶ Ω m² along a, 10.6 along b and 12.6 along c, with a harmonic mean of 10.8.", "The mean plasma frequency is 5.11 eV for the majority spin and 2.10 eV for the minority spin, which add in squares. In these sums the two spins have 0.15 and 0.42 states per eV and atom, with root-mean-square velocities of 8.83 and 2.12 × 10⁵ m/s. With one relaxation time, the current's spin polarisation is 71%, in favour of the majority spin."]}, "run_times": {"this_property": ["r²SCAN single point with band energies, 28 runs (12 atoms, 675 k-points, spin-polarised): from 16 s (bands at 98 k-points) to 1.8 min (bands at 320 k-points) on 16 vCPUs, summing to 21 min.", "BoltzTraP2, band interpolation and Boltzmann transport, 4 runs (12 atoms): from 34 s (15 bands, 98 irreducible k-points) to 52 s (17 bands, 1,642 irreducible k-points) on 4 vCPUs (Intel Xeon), summing to 2.9 min.", "BoltzTraP2, band interpolation and Boltzmann transport (12 atoms, 17 bands, 4,847 irreducible k-points): 1.9 min on 32 vCPUs (AMD EPYC).", "Together these used 6.9 vCPU-hours."]}}